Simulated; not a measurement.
{"formula": "Pt2Cu3Au2", "space_group": "C2/m", "property": "Bader charges", "method": {"name": "r²SCAN, with Bader's analysis of the density", "program": "our DFT code", "known_error": "In our tests on over 100 crystals, our DFT code's and VASP's mean charges of an element differed by 0.01 e in the median, and by about 0.3 e at most, in perchlorates, where our DFT code's match a calculation with all the electrons."}, "notes": ["A Bader charge is not an oxidation state: in a salt it's usually smaller, and in an alloy it also counts how the atoms share the space.", "Our own script averages the atoms' charges, and gives any maximum of the density on a bond between two like atoms of a non-metal or metalloid to those atoms.", "Electrons between the atoms, as in an electride, count as an atom's unless the density has a maximum there.", "The values leave out spin–orbit coupling."], "structure": {"cell": {"a": 11.718, "b": 2.797, "c": 6.709, "beta": 113.17}, "sites": [["Pt", "4i", 0.132, 0, 0.4259], ["Cu", "2a", 0, 0, 0], ["Cu", "4i", 0.4295, 0, 0.2905], ["Au", "4i", 0.2915, 0, 0.8618]], "relaxed_in": "r²SCAN", "starting_structure": "a calculated one from the Alexandria database"}, "values": {"mean_charges_e": {"Pt": -0.33, "Cu": 0.34, "Au": -0.18}, "mean_basin_volumes_Å3": {"Pt": 17.1, "Cu": 11.1, "Au": 16.8}}, "ground_state": {"method": "r²SCAN", "program": "our DFT code", "energy_above_hull_meV_per_atom": 68, "magnetic_order": "none"}, "run_times": {"this_property": ["Our DFT code, r²SCAN single point with Bader charges (7 atoms, 864 k-points): 47 s on 4 vCPUs (AMD EPYC)."]}}